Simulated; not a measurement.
{"material": "amorphous SiO₂/largely crystalline HfO₂ with an oxide layer of 75% Y and 25% Eu", "family": "dipole layers between amorphous silica and largely crystalline hafnia", "design": {"dopant": "Y", "codopant": "Eu", "share": 25}, "added_cations_1e14_per_cm2": {"Eu": 1.81, "Y": 5.44}, "method": "Learned potentials made this structure. NEP89 quenched the two films, and PET-MAD relaxed them, and then, with every mass set to 25 u, melted the middle of the stack at 5000 K, held it at 3200 K for 4.5 ps, cooled it to 1400 K in 9 ps and then to 100 K, and relaxed it. r²SCAN in VASP at 420 eV (PAW, Γ point, dipole correction) then relaxed it for up to 12 steps, towards 0.12 eV/Å. Atoms tagged 0 stayed where the potentials put them, and those tagged 2 moved as one body. A threshold shift is the vacuum step of a blank, which is the same stack with a layer of HfO₂, less this stack's. The learned potential is poor for open 4f shells, so it melted Y in place of Eu, and only the DFT relaxation tells the two apart. There Eu is trivalent, with its 4f electrons held in the core, so their levels are left out of the gap. Our DFT code has no PAW file of Eu, Gd or Yb with 4f in the core, so VASP calculated these cells. The undoped ones are our DFT code's.", "check_against_measurements": "This method missed its check: for six elements, differences between mean shifts were 0.32 V off, where 0.25 was allowed and predicting no change gives 0.44. That supports a large change's direction, and not its size. The other quantities are unchecked. No measured shift was compared for Eu. Measured with Y alone, in other stacks: −0.14 V for 0.1 nm of its oxide, and −0.22 V for 0.7 nm (Zheng et al., IEEE Transactions on Electron Devices, 2022).", "limits": "There is no silicon channel, gate metal or fixed charge, and the layer was put at the interface by hand. The potentials have no explicit long-range electrostatics. PET-MAD's energies favour large dipoles more than r²SCAN's do, so it probably exaggerates differences between layers. The slab's free faces can set its gap. The melt's height is fixed by an assumed volume for each oxide, which the added thickness mostly repeats.", "note": "This is one small glass. Its step scatters from glass to glass by 0.6 to 1.2 V, depending on the layer, so only the mean of many is a prediction. A state's shares are of its weight inside VASP's PAW spheres, and another division would give other shares.", "zero_of_the_shifts": "The blank only adds HfO₂ to HfO₂, which should shift nothing, yet its vacuum step lies 0.26 ± 0.05 V from that of the stack with no layer, for an unknown cause. So the zero of these shifts is unsure by about that much, and those from the blank were mostly more negative than the measured ones.", "threshold_shift_of_all_cells_V": {"mean": -0.601, "standard_error": 0.073, "cells": 128, "mean_from_the_stack_with_no_layer": -0.336}, "r2SCAN": {"vacuum_step_hafnia_less_silica_eV": -0.753, "slab_gap_eV": 3.677, "highest_filled_state_shares": {"Si": 0.0, "O": 0.92, "Hf": 0.0, "Y": 0.05, "Eu": 0.02}, "lowest_empty_state_shares": {"Si": 0.34, "O": 0.63, "Hf": 0.0, "Y": 0.03, "Eu": 0.01}, "threshold_shift_V": -0.098, "largest_force_left_eV_per_angstrom": 0.089, "dopants": {"Eu": {"effective_coordination_number": 5.28, "oxygen_bond_angstrom": 2.312, "share_of_its_oxygens_on_Si": 0.62, "share_of_its_oxygens_on_Hf": 0.54}, "Y": {"effective_coordination_number": 5.16, "oxygen_bond_angstrom": 2.269, "share_of_its_oxygens_on_Si": 0.73, "share_of_its_oxygens_on_Hf": 0.27}}, "Si_O_Si_bridges": 36, "oxygens_on_one_Si": 22, "O_O_bonds": 0}, "structure_from_the_learned_potentials": {"cell_angstrom": [10.5, 10.5, 29.0], "elements": "Si O Si O O O O O O Si O O O O Si Si O Si O Si O O O O Si O Si Si O O Si O O Si Si Si O O O Si O Si O O O Si Si Si Si O O O O O O O O O O O Si Si O O Si O O Si O O O O O O O Hf Hf O O Hf O O O Hf O O Hf O Hf O O Hf O Hf O O Hf Hf O O Hf O O Hf O O O O Hf Hf Hf O O O O O Hf O Hf O O O O O O O O Hf Hf O O O Hf Hf Hf O O O O O O Hf Hf O Y O Y O Eu O O O Eu O O Y Y O O O Y O O Y", "tags": "00010100001101010001111001111001111101100101001000011001000111011110001111212111112121212121211111221211212122221112212222211211122122121222122211111111111111111111", "positions_angstrom": [[9.522, 5.212, 6.278], [1.116, 10.161, 7.488], [8.882, 2.516, 6.271], [2.18, 4.182, 16.545], [2.77, 6.05, 5.445], [6.012, 3.193, 13.363], [8.828, 3.955, 5.494], [6.67, 3.954, 8.844], [2.35, 8.626, 5.563], [1.227, 9.735, 5.899], [10.004, 8.684, 12.883], [0.366, 3.004, 11.49], [7.623, 1.512, 6.004], [4.45, 8.348, 9.888], [9.323, 7.994, 6.218], [3.236, 4.471, 9.063], [2.025, 3.406, 5.183], [4.542, 7.228, 8.728], [2.175, 1.933, 7.234], [5.211, 9.272, 10.999], [9.106, 0.256, 10.465], [1.687, 0.913, 9.9], [2.92, 1.698, 13.215], [5.944, 7.46, 7.91], [6.15, 8.318, 6.53], [5.822, 8.272, 12.104], [0.301, 4.406, 10.627], [9.893, 8.175, 9.248], [4.138, 10.272, 11.692], [8.635, 5.38, 7.645], [1.447, 2.0, 5.776], [6.423, 10.012, 10.179], [6.267, 2.28, 10.796], [6.455, 7.739, 13.482], [9.891, 2.707, 12.806], [3.368, 0.156, 13.127], [1.71, 0.561, 5.056], [4.188, 3.169, 9.375], [5.372, 7.199, 14.592], [3.375, 7.465, 6.014], [9.518, 6.581, 5.435], [6.862, 2.281, 12.346], [7.717, 8.217, 6.11], [4.176, 5.781, 9.393], [3.365, 7.484, 7.639], [2.111, 4.739, 6.159], [10.079, 6.817, 16.779], [8.258, 4.146, 8.621], [6.875, 0.624, 7.17], [3.033, 4.495, 7.455], [9.944, 7.774, 7.724], [6.942, 0.8, 12.946], [10.283, 1.204, 13.356], [5.924, 9.937, 6.622], [8.842, 2.826, 7.869], [8.384, 8.386, 9.688], [4.935, 7.755, 5.558], [0.576, 4.932, 6.658], [10.242, 9.147, 5.529], [0.184, 5.705, 11.548], [7.961, 10.021, 9.664], [5.75, 2.682, 9.331], [5.98, 1.523, 8.162], [0.634, 8.51, 10.078], [3.241, 5.245, 15.828], [9.348, 4.342, 9.818], [7.266, 8.856, 14.328], [1.67, 0.915, 8.386], [10.326, 1.927, 5.899], [8.086, 10.448, 8.015], [1.744, 4.418, 9.747], [2.7, 6.737, 15.805], [8.401, 2.329, 16.97], [0.004, 1.278, 18.145], [1.432, 4.688, 23.94], [1.392, 10.141, 18.358], [8.438, 6.133, 22.41], [10.26, 5.197, 16.665], [7.13, 9.339, 18.783], [10.211, 7.665, 19.686], [0.765, 7.103, 17.889], [8.443, 1.552, 20.034], [6.68, 2.297, 21.934], [10.394, 2.42, 19.765], [1.426, 2.244, 23.877], [5.025, 6.261, 20.307], [3.181, 3.54, 23.516], [9.884, 9.476, 18.817], [6.682, 3.547, 23.52], [1.347, 9.806, 16.36], [4.935, 9.938, 23.936], [3.199, 2.128, 19.831], [10.179, 7.54, 21.919], [3.129, 7.573, 19.721], [9.896, 4.175, 18.928], [8.418, 10.089, 16.21], [8.5, 0.432, 17.994], [5.0, 10.104, 18.49], [6.685, 10.267, 22.123], [8.438, 9.945, 23.934], [6.509, 2.4, 19.734], [3.185, 5.011, 22.124], [1.517, 8.793, 19.944], [6.642, 7.691, 19.832], [10.182, 10.266, 22.113], [6.985, 4.142, 18.75], [3.18, 2.29, 21.928], [5.434, 9.452, 16.619], [4.936, 0.882, 22.414], [10.185, 8.794, 23.502], [1.433, 0.878, 22.402], [10.174, 2.294, 21.923], [4.983, 1.032, 20.31], [9.966, 7.52, 15.345], [8.438, 6.775, 20.312], [8.434, 2.252, 23.886], [4.936, 6.129, 22.413], [8.826, 7.164, 17.744], [3.187, 8.792, 23.507], [6.696, 7.545, 21.928], [3.189, 7.538, 21.924], [3.187, 10.263, 22.116], [4.929, 4.69, 23.944], [1.432, 1.047, 20.301], [4.85, 8.78, 20.009], [1.435, 7.497, 23.872], [3.181, 5.878, 18.512], [1.287, 5.036, 18.262], [8.467, 4.216, 17.302], [8.445, 7.501, 23.885], [6.684, 5.018, 22.131], [6.408, 1.188, 18.163], [8.433, 0.886, 22.408], [1.434, 6.124, 22.406], [5.114, 5.176, 18.483], [4.928, 2.247, 23.89], [1.283, 6.247, 20.22], [4.94, 7.498, 23.883], [8.434, 4.695, 23.941], [10.184, 5.012, 22.12], [4.684, 3.459, 19.526], [6.69, 8.795, 23.512], [10.181, 3.541, 23.512], [1.436, 9.938, 23.927], [9.661, 6.606, 13.199], [10.401, 3.809, 13.896], [10.263, 9.756, 14.751], [4.377, 10.295, 14.366], [7.151, 7.896, 16.446], [1.752, 3.455, 19.439], [2.023, 9.741, 13.339], [3.232, 0.852, 18.301], [1.925, 3.127, 14.355], [7.478, 5.32, 15.989], [6.086, 6.88, 18.084], [6.464, 0.312, 14.916], [0.441, 10.221, 11.579], [8.372, 2.934, 12.322], [3.466, 4.636, 14.332], [4.722, 4.934, 16.498], [5.924, 4.981, 14.48], [7.424, 6.442, 13.217], [3.24, 8.831, 18.05], [3.362, 8.757, 15.746]]}, "structure_after_r2SCAN": {"cell_angstrom": [10.5, 10.5, 29.0], "elements": "Si O Si O O O O O O Si O O O O Si Si O Si O Si O O O O Si O Si Si O O Si O O Si Si Si O O O Si O Si O O O Si Si Si Si O O O O O O O O O O O Si Si O O Si O O Si O O O O O O O Hf Hf O O Hf O O O Hf O O Hf O Hf O O Hf O Hf O O Hf Hf O O Hf O O Hf O O O O Hf Hf Hf O O O O O Hf O Hf O O O O O O O O Hf Hf O O O Hf Hf Hf O O O O O O Hf Hf O Y O Y O Eu O O O Eu O O Y Y O O O Y O O Y", "tags": "00010100001101010001111001111001111101100101001000011001000111011110001111212111112121212121211111221211212122221112212222211211122122121222122211111111111111111111", "positions_angstrom": [[9.522, 5.212, 6.278], [1.116, 10.161, 7.488], [8.882, 2.516, 6.271], [2.502, 4.156, 16.321], [2.77, 6.05, 5.445], [6.271, 2.761, 13.613], [8.828, 3.955, 5.494], [6.67, 3.954, 8.844], [2.35, 8.626, 5.563], [1.227, 9.735, 5.899], [10.124, 8.733, 12.742], [0.442, 3.102, 11.457], [7.623, 1.512, 6.004], [4.439, 8.388, 9.827], [9.323, 7.994, 6.218], [3.259, 4.478, 9.052], [2.025, 3.406, 5.183], [4.542, 7.228, 8.728], [2.175, 1.933, 7.234], [5.253, 9.292, 10.905], [9.182, 0.32, 10.377], [1.753, 0.97, 9.896], [3.054, 1.755, 13.04], [5.944, 7.46, 7.91], [6.15, 8.318, 6.53], [5.797, 8.239, 11.99], [0.331, 4.469, 10.558], [9.972, 8.185, 9.245], [4.212, 10.346, 11.536], [8.635, 5.38, 7.645], [1.447, 2.0, 5.776], [6.472, 10.005, 10.093], [6.221, 2.334, 10.823], [6.531, 7.704, 13.31], [9.924, 2.77, 12.73], [3.468, 0.211, 12.971], [1.71, 0.561, 5.056], [4.189, 3.168, 9.359], [5.533, 7.151, 14.483], [3.375, 7.465, 6.014], [9.518, 6.581, 5.435], [6.977, 2.121, 12.272], [7.717, 8.217, 6.11], [4.204, 5.78, 9.392], [3.365, 7.484, 7.639], [2.111, 4.739, 6.159], [10.395, 6.817, 16.552], [8.258, 4.146, 8.621], [6.875, 0.624, 7.17], [3.033, 4.495, 7.455], [9.944, 7.774, 7.724], [7.154, 0.578, 12.62], [10.395, 1.292, 13.275], [5.924, 9.937, 6.622], [8.842, 2.826, 7.869], [8.476, 8.407, 9.728], [4.935, 7.755, 5.558], [0.576, 4.932, 6.658], [10.242, 9.147, 5.529], [0.205, 5.827, 11.391], [8.022, 10.035, 9.648], [5.745, 2.683, 9.327], [5.98, 1.523, 8.162], [0.754, 8.573, 9.986], [3.536, 5.231, 15.575], [9.366, 4.342, 9.796], [7.421, 8.816, 14.067], [1.67, 0.915, 8.386], [10.326, 1.927, 5.899], [8.086, 10.448, 8.015], [1.768, 4.454, 9.709], [2.917, 6.693, 15.568], [8.751, 2.38, 16.788], [0.316, 1.266, 17.866], [1.73, 4.722, 23.623], [1.694, 10.148, 18.107], [8.735, 6.166, 22.093], [10.611, 5.213, 16.388], [7.44, 9.342, 18.476], [10.5, 7.675, 19.404], [1.093, 7.136, 17.627], [8.743, 1.57, 19.734], [6.978, 2.331, 21.617], [10.702, 2.436, 19.459], [1.723, 2.278, 23.56], [5.329, 6.28, 20.015], [3.479, 3.574, 23.199], [10.168, 9.471, 18.52], [6.98, 3.581, 23.203], [1.644, 9.765, 16.14], [5.233, 9.972, 23.619], [3.5, 2.151, 19.528], [10.477, 7.574, 21.602], [3.429, 7.594, 19.437], [10.213, 4.198, 18.657], [8.665, 10.152, 15.937], [8.795, 0.454, 17.733], [5.289, 10.14, 18.228], [6.983, 10.301, 21.806], [8.736, 9.978, 23.617], [6.81, 2.425, 19.422], [3.483, 5.045, 21.807], [1.808, 8.802, 19.661], [6.938, 7.714, 19.541], [10.479, 10.3, 21.796], [7.281, 4.161, 18.458], [3.478, 2.324, 21.612], [5.71, 9.512, 16.361], [5.233, 0.915, 22.097], [10.483, 8.827, 23.185], [1.731, 0.912, 22.085], [10.472, 2.328, 21.606], [5.283, 1.058, 20.003], [10.122, 7.58, 15.17], [8.723, 6.8, 20.041], [8.731, 2.286, 23.569], [5.233, 6.163, 22.096], [9.154, 7.063, 17.567], [3.484, 8.826, 23.19], [6.993, 7.579, 21.611], [3.486, 7.572, 21.607], [3.485, 10.297, 21.799], [5.227, 4.724, 23.627], [1.738, 1.07, 20.002], [5.163, 8.798, 19.721], [1.732, 7.53, 23.555], [3.494, 5.898, 18.248], [1.612, 5.06, 18.005], [8.798, 4.262, 17.056], [8.742, 7.535, 23.568], [6.982, 5.051, 21.814], [6.714, 1.203, 17.875], [8.731, 0.919, 22.091], [1.732, 6.158, 22.089], [5.419, 5.195, 18.222], [5.226, 2.281, 23.573], [1.583, 6.268, 19.926], [5.238, 7.531, 23.566], [8.732, 4.729, 23.624], [10.482, 5.045, 21.803], [4.985, 3.46, 19.204], [6.988, 8.828, 23.195], [10.478, 3.575, 23.195], [1.734, 9.972, 23.61], [9.693, 6.685, 13.065], [10.363, 3.922, 13.792], [10.549, 9.806, 14.596], [4.514, 10.303, 14.159], [7.499, 7.955, 16.209], [2.05, 3.46, 19.142], [2.108, 9.82, 13.168], [3.531, 0.861, 18.02], [2.008, 3.231, 14.129], [7.802, 5.3, 15.687], [6.39, 6.881, 17.815], [6.626, 0.361, 14.655], [0.52, 10.276, 11.482], [8.414, 2.909, 12.183], [3.739, 4.626, 14.073], [5.018, 4.931, 16.247], [6.212, 4.876, 14.277], [7.47, 6.396, 12.955], [3.556, 8.839, 17.802], [3.668, 8.697, 15.543]]}, "run_times": ["melt and quench of 2 cells with the learned potential PET-MAD, 64 runs (164 atoms): 2,312 to 5,777 s each on 4 vCPUs (AMD EPYC, Intel Xeon).", "r²SCAN relaxation in VASP, 128 runs (164 atoms): 1,114 to 4,416 s each on 16 vCPUs (AMD EPYC, Intel Xeon).", "HSE06 single point in VASP, 4 runs (164 atoms): 1,417 to 2,151 s each on 16 vCPUs (AMD EPYC)."]}